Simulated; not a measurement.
{"formula": "Mg2VO3", "space_group": "Immm", "property": "phonon spectrum", "method": {"name": "harmonic phonons by finite displacements in r²SCAN+U", "program": "The DFT code for the forces and phonopy 4.13 for the interpolation, with our own scripts for the force constants and sums", "known_error": "In our tests of r²SCAN on magnetic insulators, mostly with a U, the highest optical frequency at Γ, without any longitudinal shift, was typically 1% from the measured one and at worst 35% (17 crystals), and the entropy, which lacks the spins' part, up to 22% too low (4)."}, "notes": ["The force constants are from frozen waves at 9 distinct wavevectors, on a superlattice that is at least 10 Å across.", "Its magnetic state has less symmetry than its space group, as has any distortion that comes with it, which can split modes, and where it makes two kinds of one named point, the softer is listed.", "The LO–TO splitting is from Born charges and ε∞ found by perturbation theory with PBEsol+U, on the crystal as relaxed in PBEsol+U, with a U of 2.4 eV on V, so the longitudinal modes and the highest frequency are less sure than the rest.", "The optical frequencies at Γ are without the shift of the longitudinal modes.", "The sums over the modes are given whether or not the crystal survives to each temperature, and leave out anharmonicity, thermal expansion and the spins' part.", "An instability between the calculated wavevectors could be missed, as could a weak one to a uniform strain.", "The Debye temperature is that of a Debye spectrum with the same mean frequency, and can lie far from the usual one, which rests on the sound waves.", "The dispersion's lines are in the reciprocal axes of the conventional cell, and run from Γ up to the wave that doubles the primitive cell. A point with * is interpolated, which is least sure for the lowest branches, and can make a real mode imaginary. At ζ = 0 the longitudinal modes have their shift for that direction. The moments make some equivalent directions unlike. Each line is only one of those, and its indices don't say which.", "Wavevectors q are in the reciprocal axes of the conventional cell.", "The remaining notes are on the crystal's structure and ground state.", "In our tests on oxides, the gap in r²SCAN with a U missed measured ones by 0.5 eV on average, and was about as often too wide as too narrow.", "r²SCAN+U can choose the wrong magnetic order, or give one to a crystal that really has none."], "caution": "The crystal's structure or ground state is in some doubt; see the notes after the results.", "values": {"has_imaginary_modes": false, "highest_frequency_cm-1": 680, "optical_frequencies_at_gamma_cm-1": [271, 292, 307, 355, 355, 370, 380, 417, 432, 446, 458, 461, 505, 512, 536], "highest_longitudinal_frequency_at_gamma_cm-1": 680, "frequencies_at_zone_boundary_cm-1": {"q = (0, 0, 1)": [181, 184, 194, 213, 237, 264, 309, 330, 363, 375, 381, 433, 453, 471, 477, 516, 608, 668], "q = (0, 1/2, 1/2)": [191, 203, 218, 236, 263, 276, 312, 331, 355, 376, 411, 448, 458, 459, 471, 557, 572, 642], "q = (1/2, 0, 1/2)": [212, 231, 258, 282, 284, 286, 335, 394, 401, 410, 416, 422, 462, 467, 493, 509, 536, 567], "q = (1/2, 1/2, 0)": [220, 271, 278, 291, 304, 330, 339, 354, 374, 389, 428, 455, 474, 487, 494, 512, 517, 577]}, "dispersion_cm-1": {"(ζ, 0, 0)": {"ζ = 0": [0, 0, 0, 273, 292, 307, 355, 355, 376, 380, 417, 432, 458, 461, 505, 512, 536, 645], "ζ = 1/4*": [145, 160, 208, 286, 314, 320, 335, 353, 381, 386, 411, 440, 445, 482, 501, 504, 520, 627], "ζ = 1/2*": [218, 231, 258, 273, 283, 288, 341, 391, 401, 410, 416, 423, 460, 473, 491, 509, 529, 572], "ζ = 3/4*": [185, 188, 212, 223, 282, 338, 350, 352, 366, 381, 427, 444, 451, 455, 493, 522, 573, 578], "ζ = 1": [181, 184, 194, 213, 237, 264, 309, 330, 363, 375, 381, 433, 453, 471, 477, 516, 608, 668]}, "(0, ζ, 0)": {"ζ = 0": [0, 0, 0, 271, 292, 314, 355, 355, 370, 417, 432, 445, 446, 458, 461, 505, 536, 673], "ζ = 1/4*": [94, 96, 167, 263, 286, 295, 306, 361, 403, 407, 411, 446, 451, 454, 457, 531, 548, 661], "ζ = 1/2*": [176, 178, 238, 246, 258, 267, 303, 357, 358, 394, 405, 442, 450, 460, 462, 561, 574, 638], "ζ = 3/4*": [195, 197, 218, 233, 237, 245, 330, 356, 359, 371, 378, 434, 453, 458, 473, 524, 603, 659], "ζ = 1": [181, 184, 194, 213, 237, 264, 309, 330, 363, 375, 381, 433, 453, 471, 477, 516, 608, 668]}, "(0, 0, ζ)": {"ζ = 0": [0, 0, 0, 271, 292, 307, 355, 359, 370, 380, 417, 446, 458, 461, 491, 512, 536, 680], "ζ = 1/4*": [47, 50, 82, 269, 286, 296, 340, 360, 371, 377, 417, 442, 461, 465, 484, 512, 547, 679], "ζ = 1/2*": [95, 100, 159, 261, 269, 273, 305, 367, 370, 375, 403, 437, 465, 471, 472, 514, 572, 677], "ζ = 3/4*": [143, 148, 222, 232, 238, 266, 285, 365, 369, 373, 379, 434, 458, 469, 476, 515, 597, 672], "ζ = 1": [181, 184, 194, 213, 237, 264, 309, 330, 363, 375, 381, 433, 453, 471, 477, 516, 608, 668]}}, "density_of_states": {"bin_width_cm-1": 40, "percent_of_modes": [0, 0, 1, 2, 4, 7, 11, 10, 6, 15, 11, 14, 8, 6, 4, 2, 1]}, "mean_frequency_cm-1": 382, "mean_frequency_by_element_cm-1": {"Mg": 340, "V": 279, "O": 444}, "debye_temperature_of_the_mean_frequency_K": 733, "widest_gap_cm-1": 0, "zero_point_energy_meV_per_atom": 71.0, "vibrational_free_energy_meV_per_atom": {"50 K": 71, "100 K": 71, "200 K": 66, "298 K": 54, "600 K": -17, "1000 K": -166}, "vibrational_entropy_J_per_K_mol_atoms": {"50 K": 0.2, "100 K": 1.7, "200 K": 8.0, "298 K": 14.6, "600 K": 29.5, "1000 K": 41.7}, "isochoric_heat_capacity_J_per_K_mol_atoms": {"50 K": 0.6, "100 K": 4.7, "200 K": 14.0, "298 K": 18.7, "600 K": 23.1, "1000 K": 24.3}, "isochoric_specific_heat_at_298_K_J_per_g_K": 0.762, "mean_on_site_force_constant_N_per_m": {"Mg": 178, "V": 265, "O": 197}, "rms_displacement_along_one_axis_at_298_K_Å": {"Mg": 0.064, "V": 0.055, "O": 0.064}, "rms_displacement_along_one_axis_at_0_K_Å": {"Mg": 0.047, "V": 0.037, "O": 0.051}, "rms_displacement_by_axis_at_298_K_Å": {"Mg": {"a": 0.063, "b": 0.066, "c": 0.063}, "V": {"a": 0.059, "b": 0.053, "c": 0.053}, "O": {"a": 0.064, "b": 0.065, "c": 0.063}}}, "structure": {"cell": {"a": 2.973, "b": 4.262, "c": 9.061}, "sites": [["Mg", "4i", 0, 0, 0.3336], ["V", "2a", 0, 0, 0], ["O", "2d", 0.5, 0, 0.5], ["O", "4j", 0.5, 0, 0.1734]], "relaxed_in": "r²SCAN+U (U = 1 eV on V)", "starting_structure": "a calculated one from the Open Quantum Materials Database"}, "ground_state": {"method": "r²SCAN+U", "program": "dft", "energy_above_hull_meV_per_atom": 5, "magnetic_order": "antiferromagnetic"}, "notes_on_the_results": {"notes": ["The zone's boundary is listed only where a wave doubles the cell. The softest mode there has 71% of its kinetic energy on V and 22% on O, and moves the atoms mostly along a. V moves furthest.", "The spectrum has no gap wider than 6 cm⁻¹.", "The forces are those of its calculated antiferromagnetic order at 0 K.", "The remaining notes are on the crystal's structure and ground state.", "The lowest calculated mixture of competing phases rests on the fitted energy of V, with which that metal's compounds are usually off by 0.1 eV for each of its atoms, and seldom by over 0.3. Alloys and other metal-rich compounds of V are left out in r²SCAN+U, and one of them might lower the mixture."]}, "run_times": {"this_property": ["r²SCAN+U single point (12 atoms, 192 k-points, spin-polarised): 21 s on 4 vCPUs (AMD EPYC).", "r²SCAN+U single point, 75 runs (spin-polarised): from 9 s (12 atoms, 192 k-points) to 38 s (24 atoms, 96 k-points) on 16 vCPUs (AMD EPYC), summing to 24 min.", "PBEsol+U single point, 2 runs (12 atoms, spin-polarised): 8 s (100 k-points) and 18 s (7×7×7 k-mesh) on 4 vCPUs (AMD EPYC).", "PBEsol+U relaxation (12 atoms, 100 k-points, spin-polarised, 5 steps): 5 s on 16 vCPUs (AMD EPYC).", "PBEsol+U single point with band energies (12 atoms, 7×7×7 k-mesh, bands at 151 k-points, spin-polarised): 13 s on 16 vCPUs (AMD EPYC).", "PBEsol+U single point with band energies (12 atoms, 7×7×7 k-mesh, bands at 10 k-points, spin-polarised): 16 s on 4 vCPUs (AMD EPYC).", "PBEsol+U DFPT permittivity and Born charges with their ground state (12 atoms, 135 k-points, 240-point k-mesh for the field's response in a reduced basis, 896-point k-mesh for the sum of the electric susceptibility, spin-polarised): 2.9 min on 16 vCPUs (AMD EPYC).", "phonopy, phonon spectrum and thermal properties from given force constants (6 atoms): 3 s on 4 vCPUs (AMD EPYC).", "phonopy, phonon density of states from given force constants (6 atoms): 3 s on 4 vCPUs (AMD EPYC).", "phonopy, phonon dispersion from given force constants (6 atoms): 2 s on 4 vCPUs (AMD EPYC).", "Together these used 7.4 vCPU-hours."]}}